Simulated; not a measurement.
{"formula": "La5GaTe8", "space_group": "I-4", "property": "Seebeck coefficient against doping and temperature", "of": {"carriers": "holes"}, "method": {"name": "Boltzmann equation at a constant relaxation time, on HSE06's bands with spin–orbit coupling, as our own script fitted them to its levels and r²SCAN's", "program": "The DFT code and BoltzTraP2 26.3.1", "known_error": "In our only tests with gaps over 1 eV in r²SCAN, on three oxides and TiCoSb, whose gaps reach 2.2 eV, it fell short of all 14 measured coefficients, typically by a third."}, "notes": ["BoltzTraP2 interpolated the bands from 171 k-points that symmetry leaves distinct, and misses further points near the edges by about 2 meV.", "Each mass is that of one parabolic band with as many holes and the same conductivity or Seebeck coefficient.", "While one sign of carrier conducts, the coefficient depends on how the relaxation time changes with energy, and not on its length. The second set of values has scattering in proportion to the density of states, which in doped crystals missed measurements by more, nearly always falling short, and sometimes had the wrong sign.", "The highest power factor is sought among the dopings of 10¹⁷ to 10²¹ per cm³ that give the coefficient the carriers' own sign, and leave the Fermi level within 0.5 eV of the gap.", "Doping only moves the Fermi level in the static crystal's bands, which is crude at 10²¹ per cm³. Phonon drag and polarons are left out, and whether the crystal can be so doped or so heated isn't calculated.", "The remaining notes are on the crystal's structure and ground state.", "Without spin–orbit coupling, a narrow gap in r²SCAN+rVV10 of a compound of Sb, Te, Hg or Tl can be too wide as well as too narrow."], "caution": "Some of these results are doubtful; see the notes after them.", "values": {"net_doping_per_cm3": [1e+18, 1e+19, 1e+20, 1e+21], "seebeck_coefficient_microvolt_per_K": {"300 K": [568, 370, 178, 40], "600 K": [643, 445, 249, 70], "900 K": [681, 484, 287, 95]}, "seebeck_coefficient_with_scattering_by_density_of_states_microvolt_per_K": {"300 K": [530, 333, 146, -3], "600 K": [601, 402, 206, 21], "900 K": [634, 442, 244, 52]}, "seebeck_coefficient_by_axis_microvolt_per_K": {"a": {"300 K": [569, 371, 179, 38], "600 K": [642, 443, 247, 64], "900 K": [677, 480, 282, 87]}, "c": {"300 K": [535, 339, 166, 136], "600 K": [738, 542, 358, 198], "900 K": [802, 621, 425, 229]}}, "conductivity_over_relaxation_time_1e18_per_ohm_m_s": {"300 K": [0.036, 0.36, 3.4, 24], "600 K": [0.029, 0.29, 2.8, 20], "900 K": [0.023, 0.22, 2.2, 16]}, "conductivity_over_relaxation_time_by_axis_1e18_per_ohm_m_s": {"a": {"300 K": [0.053, 0.53, 5.1, 35], "600 K": [0.043, 0.43, 4.1, 28], "900 K": [0.033, 0.33, 3.1, 22]}, "c": {"300 K": [0.0016, 0.016, 0.13, 1.9], "600 K": [0.0016, 0.016, 0.16, 2.4], "900 K": [0.0022, 0.022, 0.22, 2.9]}}, "undoped_seebeck_coefficient_microvolt_per_K": {"900 K": -112}, "undoped_seebeck_coefficient_with_scattering_by_density_of_states_microvolt_per_K": {"900 K": -549}, "undoped_seebeck_coefficient_by_axis_microvolt_per_K": {"a": {"900 K": 54}, "c": {"900 K": -812}}, "undoped_conductivity_over_relaxation_time_1e18_per_ohm_m_s": {"900 K": 0.0014}, "undoped_conductivity_over_relaxation_time_by_axis_1e18_per_ohm_m_s": {"a": {"900 K": 0.0017}, "c": {"900 K": 0.00078}}, "undoped_carriers_of_each_sign_per_cm3": {"900 K": 2.6e+16}, "fermi_level_below_the_valence_band_top_eV": {"300 K": [-0.11, -0.05, 0.02, 0.17], "600 K": [-0.28, -0.16, -0.03, 0.15], "900 K": [-0.47, -0.29, -0.1, 0.12]}, "conductivity_mass_in_electron_masses": {"300 K": [0.78, 0.79, 0.82, 1.2], "600 K": [0.96, 0.97, 1.0, 1.4], "900 K": [1.3, 1.3, 1.3, 1.8]}, "seebeck_mass_in_electron_masses": {"300 K": [1.8, 1.8, 1.7, 1.4], "600 K": [1.6, 1.6, 1.6, 1.2], "900 K": [1.4, 1.4, 1.4, 1.1]}, "highest_power_factor_over_relaxation_time_1e10_W_per_m_K2_s": {"300 K": 11, "600 K": 20, "900 K": 23}, "doping_at_that_power_factor_per_cm3": {"300 K": 1e+20, "600 K": 2e+20, "900 K": 3e+20}, "seebeck_coefficient_at_that_power_factor_microvolt_per_K": {"300 K": 164, "600 K": 177, "900 K": 190}, "gap_of_these_bands_eV": 1.38}, "structure": {"cell": {"a": 9.654, "c": 9.678}, "sites": [["La", "2a", 0, 0, 0], ["La", "8g", 0.128, 0.2475, 0.6217], ["Ga", "2c", 0, 0.5, 0.25], ["Te", "8g", 0.0749, 0.1751, 0.2967], ["Te", "8g", 0.0757, 0.3232, 0.9432]], "relaxed_in": "r²SCAN+rVV10", "starting_structure": "a guess, made by putting other elements into another crystal's structure, and relaxing or resizing it with learned potentials"}, "ground_state": {"method": "r²SCAN+rVV10", "program": "dft", "energy_above_hull_meV_per_atom": 31, "magnetic_order": "none"}, "notes_on_the_results": {"notes": ["The bands are r²SCAN's, corrected by a fit to HSE06's own levels at 34 k-points. Near the edges the fit misses a point that is left out of it by about 7 meV, on average.", "The bands have a gap of 1.38 eV, against a gap of 1.15 eV in r²SCAN with spin–orbit coupling. HSE06 places f bands only roughly, so these results would be unreliable if the narrow f bands of La lay near a band edge, which this calculation doesn't tell.", "Within 0.3 eV of their top, the valence bands have maxima at the zone-boundary point k = (0.5, 0.5, 0.5) (one valley, in one spin–orbit branch), at the zone-boundary point k = (0.5, 0.5, 0) (2 valleys, in one spin–orbit branch, 0.01 eV lower), at the zone-boundary point k = (0.5, 0.5, 0.5) (2 valleys, in one spin–orbit branch, 0.01 eV lower), at Γ (one valley, 0.10 eV lower) and further off at other points. Here k is in the reciprocal axes of the conventional cell. Valleys with a barrier of under 15 meV between them count as one. Where the coupling parts the spins, a valley that is named for a point may lie beside it.", "The undoped values hang on the gap, and the coefficient above all on the assumption that electrons and holes have the same relaxation time. At 900 K they hold only for a perfect crystal, since a real one's defects can outnumber so few carriers. At 300 and 600 K the gap is too wide for the sums to give them.", "The values without an axis are for grains of all orientations side by side. It can conduct under 5% as well along c as it does at best, so the coefficient there is of little use, and a few carriers of the other sign can set it."]}, "run_times": {"this_property": ["r²SCAN single point, 2 runs (14 atoms): 18 s (3×3×3 k-mesh) and 30 s (96 k-points) on 4 vCPUs (AMD EPYC).", "r²SCAN single point with band energies (14 atoms, 3×3×3 k-mesh, bands at 35 k-points): 16 s on 16 vCPUs (AMD EPYC).", "r²SCAN single point with band energies (14 atoms, 3×3×3 k-mesh, bands at 21 k-points): 50 s on 4 vCPUs (AMD EPYC).", "r²SCAN+SOC single point with band energies, 6 runs (14 atoms, 3×3×3 k-mesh): from 33 s (bands at 4 k-points) to 3.6 min (bands at 50 k-points) on 16 vCPUs, summing to 10 min.", "Gaussian-process model of a hybrid's correction to the bands, 3 runs: 1 to 3 s each on 4 vCPUs (AMD EPYC), summing to 6 s.", "HSE06+SOC single point with band energies, 3 runs (14 atoms, 2×2×2 k-mesh, light settings): from 5.9 min (bands at 9 k-points) to 7.1 min (bands at 12 k-points) on 32 vCPUs (Intel Xeon), summing to 19 min.", "BoltzTraP2, band interpolation and Boltzmann transport (14 atoms, 26 bands, 171 irreducible k-points): 6 s on 4 vCPUs (AMD EPYC).", "BoltzTraP2, band interpolation and search for valleys (14 atoms, 26 bands, 171 irreducible k-points): 3 s on 4 vCPUs (AMD EPYC).", "Together these used 13 vCPU-hours."]}}